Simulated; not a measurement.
{"formula": "Bi2CuSbSe5", "space_group": "Cmc2_1", "property": "orbital make-up of the electronic states", "method": {"name": "r²SCAN+rVV10, with Löwdin's projections of the states", "program": "our DFT code", "known_error": "In our tests on 61 crystals, our DFT code and VASP agreed within 0.05 eV on a centre and 1 point on a share nine times in ten, but another choice of orbitals often changes a share by 10 to 60% of itself, and typically moves a centre by 0.1 eV, or by 0.3 for an early metal's d and 0.7 for a metal's p."}, "notes": ["Our DFT code projects the states on free atoms' orbitals, made orthogonal by Löwdin's method, and our own script averages over energy, so counts and shares are approximate.", "A shell's centre is the mean energy of the middle 80% of its filled states, over all its element's atoms, and its marks are the means around their 10% and 90% points. Its count includes its share of the bonds, so a formally empty shell has one too.", "Energies are from the valence-band top, and states are counted down to −12 eV, or −17 for Bi 6s, Bi 6p, Sb 5s, Sb 5p and Se 4p. A shell may have gaps between its marks, so its centre is a mean and needn't be a level. Weight in a distant band can pull a mark far out, and the centre too.", "The shares of the highest filled and the lowest empty state are means over any states that are degenerate with them. Those within 0.3 eV can differ, since a flatter band nearby can outweigh that state.", "The rest of the states lies in shells that aren't named, such as most elements' outer s, or in no orbital, as between the atoms. Most metals' empty p shells aren't projected on, so their neighbours' counts and shares take in part of that weight.", "These states are calculated without spin–orbit coupling, which would split Bi 6p, Sb 5p and Se 4p, and could mix or swap the make-up of the band edges.", "The remaining notes are on the crystal's structure and ground state.", "The ground state's band edges weren't searched for again with spin–orbit coupling, so its gap with that may be too wide. The ground state's two gaps alone don't show whether spin–orbit coupling has inverted the bands.", "r²SCAN+rVV10 puts Cu's and Ag's filled d levels too high, so such a compound's gap is typically 0.6 to 1.1 eV too narrow, and can close.", "With spin–orbit coupling a gap in r²SCAN+rVV10 is usually too narrow, unless the bands are inverted, so it needn't be nearer the real one than the gap without."], "structure": {"cell": {"a": 4.045, "b": 17.986, "c": 12.804}, "sites": [["Bi", "4a", 0, 0.0877, 0], ["Bi", "4a", 0, 0.1144, 0.3955], ["Cu", "4a", 0, 0.4275, 0.2007], ["Sb", "4a", 0, 0.2262, 0.6425], ["Se", "4a", 0, 0.049, 0.5994], ["Se", "4a", 0, 0.2871, 0.9619], ["Se", "4a", 0, 0.3008, 0.2754], ["Se", "4a", 0, 0.3734, 0.658], ["Se", "4a", 0, 0.4882, 0.3681]], "relaxed_in": "r²SCAN+rVV10", "starting_structure": "a calculated one from the Alexandria database"}, "values": {"filled_shells": {"Bi 6s": {"electrons_per_atom": 1.9, "centre_eV": -10.95, "lower_mark_eV": -14.2, "upper_mark_eV": -5.4}, "Bi 6p": {"electrons_per_atom": 2.4, "centre_eV": null, "lower_mark_eV": null, "upper_mark_eV": -1.4}, "Cu 3d": {"electrons_per_atom": 9.7, "centre_eV": -1.84, "lower_mark_eV": -3.3, "upper_mark_eV": -0.7}, "Sb 5s": {"electrons_per_atom": 1.9, "centre_eV": -8.63, "lower_mark_eV": -13.5, "upper_mark_eV": -1.3}, "Sb 5p": {"electrons_per_atom": 2.5, "centre_eV": null, "lower_mark_eV": null, "upper_mark_eV": -1.5}, "Se 4p": {"electrons_per_atom": 4.6, "centre_eV": -3.04, "lower_mark_eV": -5.8, "upper_mark_eV": -0.8}}, "shares_within_0.3_eV_of_the_valence_band_top_percent": {"Se 4p": 59, "Cu 3d": 28, "Sb 5s": 5, "Bi 6p": 3, "Sb 5p": 2, "the rest": 3}, "shares_within_0.3_eV_of_the_conduction_band_bottom_percent": {"Bi 6p": 41, "Se 4p": 20, "Sb 5p": 18, "Cu 3d": 2, "Sb 5s": 1, "Bi 6s": 1, "the rest": 15}, "shares_of_the_highest_filled_state_percent": {"Se 4p": 71, "Cu 3d": 11, "Sb 5s": 10, "Bi 6p": 3, "Sb 5p": 1, "the rest": 4}, "shares_of_the_lowest_empty_state_percent": {"Bi 6p": 57, "Se 4p": 13, "Sb 5p": 9, "Cu 3d": 4, "the rest": 17}}, "ground_state": {"method": "r²SCAN+rVV10", "program": "our DFT code", "energy_above_hull_meV_per_atom": 47, "magnetic_order": "none"}, "notes_on_the_results": {"notes": ["Part of Bi 6p lies far down, among the s bands, which pull its lower mark down to −10.8 eV, and can pull its centre too, which comes out at −4.16 eV, so neither is given as a value.", "Part of Sb 5p lies far down, among the s bands, which pull its lower mark down to −11.7 eV, and can pull its centre too, which comes out at −4.56 eV, so neither is given as a value."]}, "run_times": {"this_property": ["Our DFT code, r²SCAN+rVV10 single point with density of states (18 atoms, 192 k-points, 980-point k-mesh for the density of states): 3.7 min on 16 vCPUs (AMD EPYC)."]}}